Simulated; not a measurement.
{"formula": "FePt2", "space_group": "P-62m", "property": "magnetic ground state among collinear orders", "method": {"name": "r²SCAN", "program": "dft", "known_error": "On metals of V to Ni other than oxides and halides in our tests, it told rightly whether a magnet has a net moment or is an antiferromagnet in 82 of 96, made strong magnets' net moments 14% too large on average, and gave moments to 13 of 22 that have no magnetic order. Its competing phases and elements may have used any of our builds. Put on one zero, their energies agreed within 0.13 meV per atom in nine of ten, but about one magnetic run in fifty ended in another state."}, "notes": ["The moments are spins alone, and a site's is that within a sphere whose radius is about 0.4 of its atom's shortest bond.", "A label such as Fe1 counts that element's sites, in the structure's order.", "The values with spin–orbit coupling rest on a further run, with no atom moved and the spins started along c. All the others leave it out.", "Moments that are too large can reverse the polarisation's sign, as they do in iron.", "r²SCAN puts the magnetic metals Cr, Fe and Co too low in energy beside many of their compounds, so one that has been made can seem unstable, most of all where that element is among its competing phases.", "In our tests r²SCAN made most magnetic metals' net moments too large, a few by over half. A weak moment can be several times too large, and even a large one may not be real."], "caution": "Some of these results are doubtful; see the notes after them.", "values": {"magnetic_order": "ferromagnetic", "kind_of_order_is_decided_in_this_method": true, "net_moment_μB_per_formula_unit": 4.01, "magnetisation_T": 1.08, "site_moments_μB": {"Fe1": 3.37, "Fe2": 3.38, "Pt1": 0.36, "Pt2": 0.4}, "spin_polarisation_at_fermi_level_percent": -54, "with_spin_orbit": {"sizes_of_spin_moments_μB": {"Fe": 3.36, "Pt": 0.35}, "net_spin_moment_μB_per_formula_unit": 3.95}, "without_it_on_the_same_k_points": {"sizes_of_spin_moments_μB": {"Fe": 3.38, "Pt": 0.37}, "net_spin_moment_μB_per_formula_unit": 4.0}, "list_of_orders": [{"order": "parallel spins", "energy_meV_per_magnetic_atom": 0}, {"order": "spins opposed in none of the Fe1–Fe1 pairs at 2.74 Å, 1/3 of the Fe2–Fe2 pairs at 4.27 Å and 1/3 of the Fe1–Fe2 pairs at 4.49 Å", "energy_meV_per_magnetic_atom": 57}, {"order": "spins opposed in none of the Fe1–Fe1 pairs at 2.74 Å, 2/3 of the Fe2–Fe2 pairs at 4.27 Å and 1/3 of the Fe1–Fe2 pairs at 4.49 Å", "energy_meV_per_magnetic_atom": 73}, {"order": "spins opposed in all of the Fe1–Fe1 pairs at 2.74 Å, all of the Fe2–Fe2 pairs at 4.27 Å and half of the Fe1–Fe2 pairs at 4.49 Å", "energy_meV_per_magnetic_atom": 180}]}, "structure": {"cell": {"a": 7.39, "c": 2.751}, "sites": [["Fe", "1a", 0, 0, 0], ["Fe", "2d", "1/3", "2/3", 0.5], ["Pt", "3f", 0.366, 0, 0], ["Pt", "3g", 0.7031, 0, 0.5]], "relaxed_in": "r²SCAN", "starting_structure": "a calculated one from the Alexandria database"}, "ground_state": {"method": "r²SCAN", "program": "dft", "energy_above_hull_meV_per_atom": 41}, "notes_on_the_results": {"notes": ["By their coarse meshes of k-points, the list's energies can be several meV off.", "The polarisation is averaged over about 0.1 eV, and is negative since it favours the minority spin.", "Another structure of this formula, one from Alexandria in space group I4/mmm, lies 37 meV per atom below the crystal.", "This is the lowest state found from 12 collinear starts. The list's distances and energies, per Fe, are from rougher runs with fewer k-points, on the structure relaxed from parallel spins. With the two compared states relaxed and with the full k-points, the best other state of short period (spins opposed in none of the Fe1–Fe1 pairs at 2.74 Å, 2/3 of Fe2–Fe2 at 4.27 Å and 1/3 of Fe1–Fe2 at 4.49 Å) lies 68 meV per Fe higher. An order that turns over less often, as with two layers up and two down, or unevenly, as with one spin in four, lies closer to parallel spins, at +57 meV per Fe in the rougher runs, but isn't counted as the best other state. The list leaves out further states, from +86 up."]}}